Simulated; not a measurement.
{"formula": "TaRu2Au", "space_group": "P4/mmm", "property": "Mössbauer parameters", "of": {"nucleus": "197Au"}, "method": {"name": "r²SCAN", "program": "dft", "known_error": "Those of linear gold(I) were 11 to 38% too small, and those of square-planar gold(III) up to 1.9 mm/s off, most of all where the measured one is near zero."}, "notes": ["Spin–orbit coupling is left out, which can move the gradients at and beside Ta and Au. In our tests it moved some heavy elements' by next to nothing, and Bi's in Bi₂Se₃ by over half.", "The line was fitted to shifts from −1.47 to +2.45 mm/s, so one outside that range may be further off."], "structure": {"cell": {"a": 4.02, "c": 3.746}, "sites": [["Ta", "1a", 0, 0, 0], ["Ru", "2e", 0, 0.5, 0.5], ["Au", "1c", 0.5, 0.5, 0]], "relaxed_in": "r²SCAN", "starting_structure": "a calculated one from the Alexandria database"}, "values": {"sites": {"Au": {"isomer_shift_mm_per_s": null, "quadrupole_splitting_mm_per_s": -0.06, "Vzz_1e21_V_per_m2": -0.58, "asymmetry": 0, "Vzz_axis": "along c"}}}, "ground_state": {"method": "r²SCAN", "program": "dft", "energy_above_hull_meV_per_atom": 78, "magnetic_order": "none"}, "notes_on_the_results": {"notes": ["The parameters are for atoms at rest. Velocities are for the γ ray of 77.3 keV. The splitting has the sign of eQVzz, for the ground level's tabulated quadrupole moment Q of +547 mb (Stone, IAEA, INDC(NDS)-0833, 2021).", "At Au the isomer shift comes out as +4.12 mm/s.", "By Löwdin's projections in the DFT code, Au's d orbitals hold 9.40 electrons, and dxy + dx²−y² − (dxz + dyz)/2 − dz² is −0.02, with z along the axis of Vzz. These counts move charge from anions to cations, so they compare only between sites with like neighbours, and to about 0.03 electron. A positive imbalance makes Vzz more positive, but uneven p orbitals, which aren't counted, often outweigh it.", "The isomer shift is against a source in Pt, from the density at the nucleus by a straight line that is fitted to the measured shifts of 12 sites. It misses those by nearly a fifth of their range, so the shift isn't given as a value."]}, "run_times": {"this_property": ["r²SCAN single point with electric field gradients (4 atoms, 16,464 k-points): 1.8 min on 4 vCPUs (Intel Xeon).", "r²SCAN single point with electric field gradients on a coarser k-mesh as a check (4 atoms, 6,400 k-points): 54 s on 4 vCPUs (Intel Xeon).", "r²SCAN single point (4 atoms, 3,528 k-points): 18 s on 4 vCPUs (AMD EPYC).", "Together these used 12 vCPU-minutes."]}}